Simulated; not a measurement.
{"formula": "La2Y3Co2", "space_group": "C2/m", "property": "Bader charges", "method": {"name": "r²SCAN, with Bader's analysis of the density", "program": "our DFT code", "known_error": "In our tests on over 100 crystals, our DFT code's and VASP's mean charges of an element differed by 0.01 e in the median, and by about 0.3 e at most, in perchlorates, where our DFT code's match a calculation with all the electrons."}, "notes": ["Sites are numbered by element in the order of the structure's list, and are given only where an element's atoms differ by 0.05 e or more.", "A Bader charge is not an oxidation state: in a salt it's usually smaller, and in an alloy it also counts how the atoms share the space.", "Our own script averages the atoms' charges, and gives any maximum of the density on a bond between two like atoms of a non-metal or metalloid to those atoms.", "Electrons between the atoms, as in an electride, count as an atom's unless the density has a maximum there.", "The remaining notes are on the crystal's structure and ground state.", "r²SCAN puts the magnetic metals Cr, Fe and Co too low in energy beside many of their compounds, so one that has been made can seem unstable, most of all where that element is among its competing phases."], "caution": "The crystal's structure or ground state is in some doubt; see the notes after the results.", "values": {"mean_charges_e": {"La": 0.3, "Y": 1.13, "Co": -1.99}, "charges_of_unlike_sites_e": {"Y1": 1.22, "Y2": 1.08}, "mean_basin_volumes_Å3": {"La": 37.6, "Y": 23.6, "Co": 28.3}}, "structure": {"cell": {"a": 12.775, "b": 4.001, "c": 9.302, "beta": 121.52}, "sites": [["La", "4i", 0.4074, 0, 0.6058], ["Y", "2a", 0, 0, 0], ["Y", "4i", 0.206, 0, 0.8161], ["Co", "4i", 0.4216, 0, 0.1281]], "relaxed_in": "r²SCAN", "starting_structure": "a calculated one from the Alexandria database"}, "ground_state": {"method": "r²SCAN", "program": "our DFT code", "energy_above_hull_meV_per_atom": 75, "magnetic_order": "ferromagnetic", "kind_of_order_is_decided_in_this_method": false}, "notes_on_the_results": {"notes": ["The remaining notes are on the crystal's structure and ground state.", "The magnetic order is undecided, since the lowest states are too close to rank with confidence. DFT often gives a metal weak moments that the real one lacks, so this one's may not be real."]}, "run_times": {"this_property": ["Our DFT code, r²SCAN single point with Bader charges (7 atoms, 432 k-points, spin-polarised): 65 s on 16 vCPUs (AMD EPYC)."]}}